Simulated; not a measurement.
{"formula": "Li2NiRh2O6", "space_group": "C2/m", "property": "plasma frequency and Fermi velocity", "method": {"name": "r²SCAN+U (U = 2.4 eV on Ni)", "program": "The DFT code and BoltzTraP2 26.3.1", "known_error": "In our tests on 28 metals, its plasma frequencies missed the measured ones by 13% in the median and were mostly too high, most of all in the magnets Fe and FeSn, at 1.7 and 2.6 times the measured."}, "notes": ["BoltzTraP2 interpolated the bands from 1550 irreducible k-points. The sums over the Fermi surface are at 300 K, without spin–orbit coupling. The plasma frequency is Drude's, unscreened. All electrons are taken to have one mean free path λ, which isn't calculated. Correlations that make electrons heavier are left out.", "These figures depend on the U, and this method can leave a real Mott insulator metallic.", "These are the figures of the magnetic order that is given, and can change much with that order.", "The remaining notes are on the crystal's structure and ground state.", "r²SCAN+U can choose the wrong magnetic order, or give one to a crystal that really has none."], "caution": "Some of these results are doubtful; see the notes after them.", "structure": {"cell": {"a": 5.179, "b": 8.845, "c": 5.07, "beta": 109.11}, "sites": [["Li", "4g", 0, 0.1666, 0], ["Ni", "2c", 0, 0, 0.5], ["Rh", "4h", 0, 0.339, 0.5], ["O", "4i", 0.2401, 0, 0.2763], ["O", "8j", 0.2321, 0.176, 0.7189]], "relaxed_in": "r²SCAN+U (U = 2.4 eV on Ni)", "starting_structure": "a calculated one from the Alexandria database"}, "values": {"plasma_frequency_eV": 0.88, "rms_fermi_velocity_1e5_m_per_s": 1.03, "resistivity_times_mean_free_path_1e-16_ohm_m2": 71.8, "lowest_plasma_frequency_eV": 0.56, "highest_plasma_frequency_eV": 1.15, "resistivity_times_mean_free_path_along_best_axis_1e-16_ohm_m2": 48.5, "resistivity_times_mean_free_path_along_worst_axis_1e-16_ohm_m2": 130, "spin_polarisation_of_current_percent": 100}, "ground_state": {"method": "r²SCAN+U", "program": "dft", "energy_above_hull_meV_per_atom": 60, "magnetic_order": "ferrimagnetic", "kind_of_order_is_decided_in_this_method": false}, "notes_on_the_results": {"notes": ["The plasma frequency is 1.15 eV along b, 0.84 at 3° from a and 0.56 at 3° from the normal to the ab plane, with a root mean square of 0.88.", "The resistivity times λ is 48.5 × 10⁻¹⁶ Ω m² along b, 74.2 at 3° from a and 130 at 3° from the normal to the ab plane, with a harmonic mean of 71.8.", "The mean plasma frequency is 0.88 eV for the spin of the positive moments and 0.00 eV for the spin of the negative moments, which add in squares. In these sums the two spins have 0.28 and 0.00 states per eV and atom. With one relaxation time, the current's spin polarisation is 100%, in favour of the spin of the positive moments.", "In this method it has few carriers, whose number rests on a slight overlap of the bands, so these figures are only rough.", "The remaining notes are on the crystal's structure and ground state.", "Against the structure on which the magnetic orders were first compared, the lowest one's relaxation shifts atoms by up to 0.09 Å.", "The crystal comes out as a metal with its U, which suits insulators: a U favours moments, and an order of charges or orbitals that would open a gap can be missed.", "The ground state leaves out spin–orbit coupling, which is strong on Rh, and can change or remove the moments, and with them the order and any gap."]}, "run_times": {"this_property": ["r²SCAN+U single point with band energies, 6 runs (11 atoms, 864 k-points, spin-polarised): from 28 s (bands at 205 k-points) to 40 s (bands at 775 k-points) on 16 vCPUs (Intel Xeon), summing to 3.7 min.", "BoltzTraP2, band interpolation and Boltzmann transport, 3 runs (11 atoms, 7 bands): from 6 s (205 irreducible k-points) to 16 s (1,550 irreducible k-points) on 4 vCPUs (AMD EPYC), summing to 31 s.", "Together these used 61 vCPU-minutes."]}}